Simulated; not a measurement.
{"formula": "MgAg2ZnGa2", "space_group": "P2_1/m", "property": "plasma frequency and Fermi velocity", "method": {"name": "r²SCAN", "program": "The DFT code and BoltzTraP2 26.3.1", "known_error": "In our tests on 28 metals, its plasma frequencies missed the measured ones by 13% in the median and were mostly too high, most of all in the magnets Fe and FeSn, at 1.7 and 2.6 times the measured."}, "notes": ["BoltzTraP2 interpolated the bands from 1911 irreducible k-points. The sums over the Fermi surface are at 300 K, without spin–orbit coupling. The plasma frequency is Drude's, unscreened. All electrons are taken to have one mean free path λ, which isn't calculated. Correlations that make electrons heavier are left out."], "structure": {"cell": {"a": 6.597, "b": 5.169, "c": 6.925, "beta": 112.02}, "sites": [["Mg", "2e", 0.1657, 0.25, 0.3408], ["Ag", "2e", 0.6904, 0.25, 0.4485], ["Ag", "2e", 0.9386, 0.25, 0.8917], ["Zn", "2e", 0.5146, 0.25, 0.7237], ["Ga", "4f", 0.2805, 0.5037, 0.8821]], "relaxed_in": "r²SCAN", "starting_structure": "a calculated one from the Alexandria database"}, "values": {"plasma_frequency_eV": 4.55, "rms_fermi_velocity_1e5_m_per_s": 7.75, "resistivity_times_mean_free_path_1e-16_ohm_m2": 19.7, "lowest_plasma_frequency_eV": 4.17, "highest_plasma_frequency_eV": 4.78, "resistivity_times_mean_free_path_along_best_axis_1e-16_ohm_m2": 17.6, "resistivity_times_mean_free_path_along_worst_axis_1e-16_ohm_m2": 23.0}, "ground_state": {"method": "r²SCAN", "program": "dft", "energy_above_hull_meV_per_atom": 83, "magnetic_order": "none"}, "notes_on_the_results": {"notes": ["The plasma frequency is 4.78 eV along b, 4.68 at 12° from a and 4.17 at 12° from the normal to the ab plane, with a root mean square of 4.55. On their own k-mesh, these sums have 0.24 states per eV and atom at the Fermi level.", "The resistivity times λ is 17.6 × 10⁻¹⁶ Ω m² along b, 19.2 at 15° from a and 23.0 at 15° from the normal to the ab plane, with a harmonic mean of 19.7."]}, "run_times": {"this_property": ["r²SCAN single point with band energies, 8 runs (12 atoms, 216 k-points): from 12 s (bands at 276 k-points) to 44 s (bands at 320 k-points) on 16 vCPUs, summing to 3.1 min.", "BoltzTraP2, band interpolation and Boltzmann transport, 4 runs (12 atoms, 4 bands): from 7 s (104 irreducible k-points) to 21 s (1,911 irreducible k-points) on 4 vCPUs (AMD EPYC), summing to 43 s.", "Together these used 53 vCPU-minutes."]}}